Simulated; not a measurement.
{"formula": "InAlTeO6", "space_group": "P-31c", "property": "elastic stiffness", "method": {"name": "r²SCAN, from the stresses under strains of about 1% with the atoms relaxed, at 0 K", "program": "dft", "known_error": "In our tests of r²SCAN on semiconductors and insulators without moments, the bulk modulus was typically 6% from the measured one (167 crystals), and the shear modulus 4%, mostly too high (57)."}, "notes": ["The constants are the independent ones, in Voigt's notation, with x along a and y in the plane of a and b.", "The first three moduli are a polycrystal's, as Hill's means of Reuss's and Voigt's bounds, and they give the sound speeds and the Debye temperature. The hydrostatic bulk modulus is a single crystal's, in the limit of zero pressure. The minimum conductivity is Cahill's estimate of what vibrations alone would carry in the same solid fully disordered, at high temperature, and isn't the crystal's.", "An elastically stable crystal can still have unstable vibrations.", "The values leave out spin–orbit coupling.", "The remaining notes are on the crystal's structure and ground state.", "The gap in r²SCAN is typically 20 to 30% too narrow, by our tests."], "structure": {"cell": {"a": 4.998, "c": 9.197}, "sites": [["In", "2b", 0, 0, 0], ["Al", "2c", "1/3", "2/3", 0.25], ["Te", "2d", "2/3", "1/3", 0.25], ["O", "12i", 0.0031, 0.3611, 0.1371]], "relaxed_in": "r²SCAN", "starting_structure": "a calculated one from the Alexandria database"}, "values": {"bulk_modulus_GPa": 180, "shear_modulus_GPa": 93.6, "young_modulus_GPa": 239, "poisson_ratio": 0.28, "elastically_stable": true, "elastic_constants_GPa": {"C11": 351, "C12": 140, "C13": 109, "C33": 239, "C44": 87.2, "C15": 9.4}, "density_g_per_cm3": 6.1, "hydrostatic_bulk_modulus_GPa": 176, "bulk_modulus_bounds_GPa": [176, 184], "shear_modulus_bounds_GPa": [92.4, 94.8], "universal_anisotropy_index": 0.18, "bulk_over_shear_modulus": 1.92, "young_moduli_along_x_y_z_GPa": [273, 273, 190], "linear_compressibilities_along_x_y_z_per_TPa": [1.39, 1.39, 2.92], "longitudinal_sound_speed_km_per_s": 7.07, "transverse_sound_speed_km_per_s": 3.92, "mean_sound_speed_km_per_s": 4.36, "debye_temperature_K": 583, "minimum_lattice_thermal_conductivity_W_per_m_K": 1.7}, "ground_state": {"method": "r²SCAN", "program": "dft", "energy_above_hull_meV_per_atom": 12, "magnetic_order": "none"}, "run_times": {"this_property": ["r²SCAN relaxation in a fixed cell for the elastic constants, 5 runs (18 atoms, 144 k-points): from 6 s (1 step) to 20 s (5 steps) on 16 vCPUs (AMD EPYC), summing to 70 s."]}}